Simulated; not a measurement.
{"formula": "HoCu4In", "space_group": "F-43m", "property": "electric field gradients and quadrupole couplings", "method": {"name": "r²SCAN", "program": "our DFT code", "known_error": "In our tests on 74 crystals, 83 quadrupole couplings of various elements lay typically 10% from the measured ones, and within 25% four times in five, though small ones can be far off."}, "notes": ["The gradients are for atoms at rest. Vzz is the tensor's principal value of largest size. A coupling is the size of eQVzz/h, for the isotope's tabulated quadrupole moment Q (Stone, IAEA, INDC(NDS)-0833, 2021).", "Spin–orbit coupling is left out, which can move the gradients at and beside In. In our tests it moved some heavy elements' by next to nothing, and Bi's in Bi₂Se₃ by over half.", "In our tests on five metals of lanthanides with 4f in the core, each relaxed in both codes, our DFT code's and VASP's gradients at atoms other than the lanthanide and Pt differed by up to a quarter, and small ones and their asymmetries by more.", "Any hyperfine field from the 4f moments of Ho is left out.", "The remaining notes are on the crystal's structure and ground state.", "Ho is calculated as trivalent, with its 4f electrons held in the core, so their moment and levels are left out. Its PAW file is pslibrary's, regenerated with an added f projector that was set by agreement with VASP."], "values": {"sites": {"Ho": {"Vzz_1e21_V_per_m2": 0.0}, "Cu": {"Vzz_1e21_V_per_m2": -5.6, "asymmetry": 0.0, "Vzz_axis": "along ⟨111⟩", "isotope": "63Cu", "quadrupole_coupling_size_MHz": 29.8, "highest_NQR_line_MHz": 14.9}, "In": {"Vzz_1e21_V_per_m2": 0.0}}}, "structure": {"cell": {"a": 7.147}, "sites": [["Ho", "4a", 0, 0, 0], ["Cu", "16e", 0.6247, 0.6247, 0.6247], ["In", "4c", 0.25, 0.25, 0.25]], "relaxed_in": "r²SCAN", "starting_structure": "a calculated one from the Open Quantum Materials Database"}, "ground_state": {"method": "r²SCAN", "program": "our DFT code", "energy_above_hull_meV_per_atom": 0, "magnetic_order_without_4f_moments": "none"}, "notes_on_the_results": {"notes": ["Among the atoms of Cu, Vzz lies along 4 different directions.", "By Löwdin's projections, Cu's d orbitals hold 9.75 electrons, and dxy + dx²−y² − (dxz + dyz)/2 − dz² is −0.02, with z along the axis of Vzz. These counts move charge from anions to cations, so they compare only between sites with like neighbours, and to about 0.03 electron. A positive imbalance makes Vzz more positive, but uneven p orbitals, which aren't counted, often outweigh it."]}, "run_times": {"this_property": ["Our DFT code, r²SCAN single point with electric field gradients, 2 runs (6 atoms): 21 s (13×13×13 k-mesh) and 29 s (16×16×16 k-mesh) on 4 vCPUs (AMD EPYC).", "Our DFT code, r²SCAN single point (6 atoms, 1,024 k-points): 15 s on 4 vCPUs (AMD EPYC).", "Together these used 4.3 vCPU-minutes."]}}